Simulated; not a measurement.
{"material": "Cu₆Sn₅ with Ni on 2 of 12 Cu sites and Ga on 5 of 10 Sn sites", "family": "alloyed compounds of solder joints and wire bonds", "design": {"compound": "Cu6Sn5", "pad_additive": "Ni", "pad_percent": 20, "solder_additive": "Ga", "solder_percent": 50}, "formula": "Cu10Ni2Sn5Ga5", "started_from": "a measured structure of the plain compound (Larsson et al., Acta Crystallographica B, 1994; Crystallography Open Database 2101211)", "space_group_of_that_start": "C2/c", "method": "r²SCAN, at 0 K, with the cell and atoms relaxed and without spin–orbit coupling", "check_against_measurements": {"summary": "For plain compounds the change of volume passed its check against diffraction, where differences between two missed by 1.6 percentage points (root mean square, 106 crystals), or 2.1 for those of Fe and Co (19). So did an additive's effect on it in alloys without Fe or Co, missing by 0.8 in 10 series. The heat was compared with calorimetry on 52 crystals, and on 11 additions, whose effects it missed by 3.7 kJ for each mole of atoms, against a bar of 2.5, and the energy above rivals is unchecked.", "properties": {"change of volume": {"bar": "missed, with an error in an additive's effect of 1.01 percentage points in alloys with Fe or Co, the only ones that missed, against a bar of 1 and 1.7 for predicting no change", "least_change_taken_as_resolved": "2.2 percentage points"}, "heat of reaction": {"bar": "missed, with an error in a change of 11 kJ for each mole of atoms, against a bar of 8 and 27 for predicting no change", "least_change_taken_as_resolved": "11.1 kJ/mol of atoms"}}}, "warnings": "The compound is in the lowest of the ordered structures that were tried, which isn't always the one that is known, and it may form only when hot or under pressure. Most measured compounds of Cu, Ni, Fe and Co give out more heat than is calculated, so a positive heat needn't mean that one doesn't form. The rivals are the elements and a list of binary compounds, calculated in the same way, with no solid solutions or ternary compounds. Phonons aren't tested.", "volume_change_on_forming_from_the_solid_elements_percent": -5.79, "heat_of_formation_kJ_per_mole_of_atoms": -10.65, "energy_above_its_rivals_kJ_per_mole_of_atoms": 4.35, "rivals_lowest_mixture_by_shares_of_the_atoms": {"Cu": 0.023, "Cu9Ga4": 0.295, "CuSn": 0.455, "Ni2Ga3": 0.227}, "largest_move_of_an_atom_on_relaxing_angstrom": 0.24, "largest_strain_of_the_cells_shape_percent": 2.1, "passes_the_test_of_stability": true, "test_of_stability": "On relaxing, no atom moves by over 0.6 Å and the cell's shape strains by at most 12%. The crystal also lies at most 5 kJ for each mole of atoms above its rivals, or, if the compound without additives already lies above its own rivals, at most 5 kJ more than that.", "volume_cubic_angstrom_per_atom": 15.811, "density_g_per_cm3": 8.092, "structure_before_relaxing": {"cell_angstrom": [[5.3118, -3.5078, 0.0], [5.3118, 3.5078, 0.0], [-1.4509, 0.0, 9.3615]], "symbols": ["Cu", "Cu", "Ni", "Ni", "Cu", "Cu", "Cu", "Cu", "Cu", "Cu", "Cu", "Cu", "Ga", "Sn", "Ga", "Ga", "Ga", "Ga", "Sn", "Sn", "Sn", "Sn"], "fractional_positions": [[0.0, 0.0, 0.75], [0.0, 0.0, 0.25], [0.8333, 0.1667, 0.0], [0.1667, 0.8333, 0.5], [0.6138, 0.5862, 0.95], [0.3862, 0.4138, 0.55], [0.4138, 0.3862, 0.05], [0.5862, 0.6138, 0.45], [0.189, 0.2028, 0.6417], [0.811, 0.7972, 0.8583], [0.7972, 0.811, 0.3583], [0.2028, 0.189, 0.1417], [0.1943, 0.8057, 0.0], [0.8057, 0.1943, 0.5], [0.7611, 0.4555, 0.2166], [0.2389, 0.5445, 0.2834], [0.5445, 0.2389, 0.7834], [0.4555, 0.7611, 0.7166], [0.0449, 0.3783, 0.8942], [0.9551, 0.6217, 0.6058], [0.6217, 0.9551, 0.1058], [0.3783, 0.0449, 0.3942]]}, "structure_after_relaxing": {"cell_angstrom": [[5.3944, -3.4687, -0.0615], [5.3944, 3.4687, -0.0615], [-1.5815, 0.0, 9.3126]], "symbols": ["Cu", "Cu", "Ni", "Ni", "Cu", "Cu", "Cu", "Cu", "Cu", "Cu", "Cu", "Cu", "Ga", "Sn", "Ga", "Ga", "Ga", "Ga", "Sn", "Sn", "Sn", "Sn"], "fractional_positions": [[0.00785, -0.00418, 0.75587], [0.00418, -0.00785, 0.24413], [0.83759, 0.16241, 0.0], [0.17334, 0.82666, 0.5], [0.58938, 0.59393, 0.94045], [0.39832, 0.41322, 0.5629], [0.40607, 0.41062, 0.05955], [0.58678, 0.60168, 0.4371], [0.22282, 0.181, 0.65727], [0.78224, 0.81661, 0.84616], [0.819, 0.77718, 0.34273], [0.18339, 0.21776, 0.15384], [0.18252, 0.81748, 0.0], [0.81576, 0.18424, 0.5], [0.76088, 0.44176, 0.20525], [0.23719, 0.55752, 0.28995], [0.55824, 0.23912, 0.79475], [0.44248, 0.76281, 0.71005], [0.0415, 0.37985, 0.90019], [0.95513, 0.62481, 0.60279], [0.62015, 0.9585, 0.09981], [0.37519, 0.04487, 0.39721]]}, "additives_sites": "One ordered arrangement, the lowest that the learned potential PET-MAD found on relaxing candidates. It also gave the starting volume.", "run_times": ["search of arrangements with the learned potential PET-MAD (22 atoms): 56 s on 16 vCPUs (Intel Xeon).", "r²SCAN relaxation of the cell, 2 runs (22 atoms): 336 to 1,912 s each on 16 vCPUs (AMD EPYC, Intel Xeon).", "r²SCAN bands in the DFT code (22 atoms): 182 s on 16 vCPUs (Intel Xeon)."]}